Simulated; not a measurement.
{"subject": "A step of wet etching: the Sn–O bond of Sn(OH)–OSnOH, attacked in water by HF with H₃O⁺, with 3 further water molecules", "context": "The cluster is a free molecule that stands for one site of SnO, with no lattice to hold it. A metal starts with at most four neighbours here, fewer than it has in many solids, and so may react far more easily than its film. Its levels include its uptake of water, which is taken to be fast, so they aren't like for like with a nonmetal's. It can take up only the case's own few waters, which it shares with any second metal, so it may still have too few. The etchant is met in acidified HF. Clusters and etchants are crossed systematically, so this needn't be a workable etch, and one step's rate isn't a film's etch rate.", "cluster_smiles": "[OH][Sn][O:2][Sn:1][OH]", "etchant_smiles": "[FH:3].[OH3+]", "numbered_atoms": "1 is the centre, 2 leaves it, and 3 or an atom like it attacks. Protons on N, O, S and halogens are free to move, so the names are of the starting forms.", "total_charge": 1, "method": {"search": "A learned potential (OrbMol-v2), with a correction for the solvent that we fitted to DFT, searched at random for the complexes, intermediates and saddles, with protons passing directly or by way of the other molecules. It kept only paths on which the named etchant breaks the named bond, though a water may bind the centre too, and which leave the cluster's other bonds whole. So an attack by another of the molecules, on another bond or on a capping group may be faster. It also left out structures with a further bridge to a metal, which can be much lower. Most of that search ran on a quicker network that we taught to copy the potential, which then refined the lowest. A second search tried more of the waters on each metal, and other ways of sharing them and their protons, at the minima and saddles of the likelier paths, and a third did so again at those that then seemed to decide the barrier. DFT converged those that seemed clearly lower, and ωB97M-V chose among them. B3LYP-D4 binds each of a metal's ligands about 10 kJ/mol more weakly than ωB97M-V. That, and its liking for H₃O⁺, were then allowed for in choosing those forms, the paths and the side wells. All structures are closed shells, so no path by way of radicals, or of the solid's own electrons and holes, was searched.", "structures_and_vibrations": "B3LYP-D4 in PySCF, in a C-PCM continuum of water with SMD's radii (but at least 2 Å for metals), then converged the lowest candidates, followed each saddle downhill to both its ends by relaxations in short steps, and gave the vibrations, by differences of its forces. Its basis is def2-SVP on H to F, and def2-TZVP on heavier atoms without the main groups' f functions, with diffuse functions on N, chalcogens and halogens. Every structure, vibration and energy here is from DFT or beyond. ", "energies": "Final energies are single points by PySCF, in the def2-TZVPD basis with density fitting, in SMD's continuum of water at 25 °C, with SMD18's radii for Br and I and at least 2 Å for each metal. Elements past Kr have def2's scalar-relativistic core potentials, and there is no other relativity, no spin–orbit coupling and no counterpoise correction. The second continuum is C-PCM, with 1.2 times the van der Waals radii (1.32 Å for H, and at least 2.4 Å for metals) and no surface tensions. The values in a vacuum are on the same structures. There most ions with two or more negative charges don't bind their last electrons, which only the basis holds in. CCSD(T) is a composite estimate of its basis limit in a vacuum, with ωB97M-V's solvation energy added: Hartree–Fock in quadruple zeta, MP2's correlation extrapolated from triple and quadruple zeta (both by PySCF), and Psi4's DLPNO-CCSD(T) less its local MP2 in triple zeta, with its normal cut-offs, but for a tight one on pairs and looser ones on triples. The bases are jun-cc-pV(n+d)Z for H, B to F and Al to Cl, cc-pwCVnZ for the d block, and aug-cc-pwCVnZ less its highest diffuse shell for the heavier p block, with core potentials from Cu on. The d block's outer cores and the heavier p block's d shells are correlated, and other cores are frozen. On 14 small reactions of ours, the local approximation was 0.014 eV (0.6% of their mean size) from canonical CCSD(T) on average, and at most 0.04 eV (3%), and bound every complex a little too weakly.", "charges_and_bond_orders": "Charges, Wiberg's bond orders (both in intrinsic atomic orbitals) and frontier levels are ωB97M-V's in SMD. Atoms are numbered by their lines in that point's own structure, and angles are in degrees.", "free_energies": "A free energy adds to each method's energy the zero-point and thermal terms of a rigid rotor and harmonic oscillator, with Grimme's free-rotor entropy for soft modes, at 1 mol/L. Each state is the lowest arrangement that was found for it, with no symmetry number or entropy of conformers, so values are for one bond. Changes of conformer and of hydrogen bonds, the moves of protons away from an intermediate's centre or within the reactants' and products' complexes, and a metal's uptake of water are all taken to be fast.", "barriers_and_rates": "The barrier is the largest rise in free energy along the path, from the separate reactants, their complex, or any intermediate that is reached before that rise's top. B3LYP-D4, with estimated thermal terms, judges which minima off the path are so reached. But where such a minimum seemed deep enough to raise the barrier, and its way in lay within about 30 kJ/mol of that top, ωB97M-V at 25 °C settles it for all methods. Every method's barrier is along the path that is lowest by ωB97M-V, which needn't be its own lowest. Rates are Eyring's, with no tunnelling or recrossing. The continuum is that of pure water at 25 °C at every temperature, which is a rough stand-in for a hot or concentrated bath, and its own entropy is counted in the energy. Bringing molecules together costs a gas's entropy here, so a barrier from the separate reactants probably grows too fast with temperature, by roughly 15 kJ/mol in 100 K, and these rates give no reliable activation energy."}, "known_errors": "These calculations missed their check against measurements, in every method. On 31 measured rates of molecules in water, ωB97M-V's barriers are 13 kJ/mol (17%) off on average, which is over a hundredfold in rate. It orders 49 of 53 clearly different pairs of molecules' rates rightly, but its differences are about as far off as the measured ones are large. Against 19 etch rates of Si, Ge and their compounds, each taken as one site's barrier, it's 27 kJ/mol (30%) off, and orders only 16 of 21 clear pairs rightly, so it doesn't predict selectivities. Its 22 activation energies are 30 kJ/mol (51%) too low on average. No molecule tested an oxidation, fluoride's attack on Si, or any bond of Si or Ge but Si–O, and nothing tested HfO₂, ZrO₂, a low-k film or any III–V compound but AlN. For metals, ωB97M-V's barriers are 15 kJ/mol (29%) too low on average for eight exchanges on dissolved Al and Ga. Against nine etch rates of metals' oxides they are 44 (54%) too low, and order only 8 of 14 clear pairs rightly. In our own tests, three new searches in place of the one, with an earlier and less thorough way of following them up, moved 102 barriers by 4 kJ/mol (6%) on average, 13 of them by over 10, and by at most 26. Converging and vibrating the structures again in a triple-zeta basis on every atom moved 21 smaller cases' barriers by 1.2 kJ/mol (1.4%) on average, and by at most 4. The forces leave out the grid's response. Adding it, on a finer grid, moved 34 structures' free energies by 0.3 kJ/mol on average (0.4% of a typical barrier), and by at most 3.", "separate_reactants": {"about": "The zero of every level is the cluster alone at 1 mol/L, and the etchant together with its waters at 1 mol/L, each in the continuum. That leaves out the coming together of HF and H₃O⁺ from a dilute bath, whose free energy is +21 kJ/mol by ωB97M-V at 1 mol/L, from three waters round each. Its metal has taken up no more water there, so the other levels include any that it then binds.", "cluster": {"centre": "Sn4", "centre's_charge": 1.14, "centre's_neighbours": [{"atoms": "Sn4–O3", "group": "O(Sn), which leaves", "length_ang": 2.017, "bond_order": 0.79, "charge": -1.06, "hydrogen_bonds_accepted": 0}, {"atoms": "Sn4–O5", "group": "OH", "length_ang": 2.084, "bond_order": 0.65, "charge": -0.94, "hydrogen_bonds_accepted": 1, "angle_from_the_leaving_atom": 92}], "highest_filled_eV": -8.803, "lowest_empty_eV": 0.065}, "etchant_with_its_waters": {"molecules": "HF + H₃O⁺ + 3 H₂O", "highest_filled_eV": -12.274, "imaginary_modes_counted_as_real_per_cm": ["30i"]}}, "mechanism": "binding first: the metal takes a new group, beside its waters or in place of one, and the bond breaks afterwards", "lowest_path_found": [{"point": "the reactants' complex", "molecules": "Sn₂H₁₀O₆²⁺ + F⁻ + H₂O", "free_energy_at_25_C_kJ_per_mol": {"ωB97M-V": -138.0, "PBE0-D3(BJ)": -125.6, "r²SCAN-D4": -132.0, "LC-ωPBE-D3(BJ)": -132.4, "ωB97M-V in C-PCM": -142.1}, "energy_without_thermal_terms_by_ωB97M-V_kJ_per_mol": -206.5, "centre": "Sn4", "centre's_charge": 1.19, "centre's_neighbours": [{"atoms": "Sn4–O3", "group": "OH(Sn), which leaves", "length_ang": 2.179, "bond_order": 0.48, "charge": -0.85, "hydrogen_bonds_accepted": 0}, {"atoms": "Sn4–O5", "group": "OH₂", "length_ang": 2.276, "bond_order": 0.4, "charge": -0.74, "hydrogen_bonds_accepted": 0, "angle_from_the_leaving_atom": 85}, {"atoms": "Sn4–O9", "group": "OH₂", "length_ang": 2.5, "bond_order": 0.26, "charge": -0.75, "hydrogen_bonds_accepted": 0, "angle_from_the_leaving_atom": 80}, {"atoms": "Sn4–O10", "group": "OH₂", "length_ang": 2.494, "bond_order": 0.26, "charge": -0.75, "hydrogen_bonds_accepted": 0, "angle_from_the_leaving_atom": 78}]}, {"point": "saddle 1", "what": "Between the two ends of its descents, Sn4–F6 forms.", "unstable_mode_per_cm": "86i", "that_mode_mostly_changes": ["Sn4–F6"], "free_energy_at_25_C_kJ_per_mol": {"ωB97M-V": -118.9, "PBE0-D3(BJ)": -108.6, "r²SCAN-D4": -115.8, "LC-ωPBE-D3(BJ)": -115.1, "ωB97M-V in C-PCM": -125.9}, "energy_without_thermal_terms_by_ωB97M-V_kJ_per_mol": -194.5, "centre": "Sn4", "centre's_charge": 1.21, "centre's_neighbours": [{"atoms": "Sn4–O3", "group": "OH(Sn), which leaves", "length_ang": 2.14, "bond_order": 0.53, "charge": -0.87, "hydrogen_bonds_accepted": 0}, {"atoms": "Sn4–O5", "group": "OH₂", "length_ang": 2.282, "bond_order": 0.38, "charge": -0.74, "hydrogen_bonds_accepted": 0, "angle_from_the_leaving_atom": 91}, {"atoms": "Sn4–F6", "group": "F", "length_ang": 2.988, "bond_order": 0.08, "charge": -0.67, "hydrogen_bonds_accepted": 3, "angle_from_the_leaving_atom": 75}, {"atoms": "Sn4–O8", "group": "OH₂", "length_ang": 2.318, "bond_order": 0.35, "charge": -0.72, "hydrogen_bonds_accepted": 0, "angle_from_the_leaving_atom": 79}]}, {"point": "intermediate 1", "what": "an intermediate with the bond whole, and a new group other than water on the metal", "molecules": "Sn₂H₆O₄F⁺ + 3 H₂O", "free_energy_at_25_C_kJ_per_mol": {"ωB97M-V": -163.1, "PBE0-D3(BJ)": -155.5, "r²SCAN-D4": -160.4, "LC-ωPBE-D3(BJ)": -160.4, "ωB97M-V in C-PCM": -176.3}, "energy_without_thermal_terms_by_ωB97M-V_kJ_per_mol": -235.1, "centre": "Sn4", "centre's_charge": 1.17, "centre's_neighbours": [{"atoms": "Sn4–O3", "group": "OH(Sn), which leaves", "length_ang": 2.215, "bond_order": 0.44, "charge": -0.85, "hydrogen_bonds_accepted": 0}, {"atoms": "Sn4–O5", "group": "OH", "length_ang": 2.134, "bond_order": 0.54, "charge": -0.85, "hydrogen_bonds_accepted": 2, "angle_from_the_leaving_atom": 87}, {"atoms": "Sn4–F6", "group": "F", "length_ang": 2.106, "bond_order": 0.43, "charge": -0.66, "hydrogen_bonds_accepted": 1, "angle_from_the_leaving_atom": 85}]}, {"point": "held point 1", "what": "No lower saddle was found for this part, in which Sn4–O3 breaks. In its place this is the structure relaxed with O3–Sn4 held apart, from which DFT falls to the bonded side when it's let go.", "force_left_on_that_bond_eV_per_ang": 0.01, "free_energy_at_25_C_kJ_per_mol": {"ωB97M-V": -125.9, "PBE0-D3(BJ)": -114.8, "r²SCAN-D4": -122.7, "LC-ωPBE-D3(BJ)": -121.4, "ωB97M-V in C-PCM": -137.2}, "energy_without_thermal_terms_by_ωB97M-V_kJ_per_mol": -194.5, "centre": "Sn4", "centre's_charge": 1.2, "centre's_neighbours": [{"atoms": "Sn4–O3", "group": "OH(Sn), which leaves", "length_ang": 3.65, "bond_order": 0.04, "charge": -0.96, "hydrogen_bonds_accepted": 0}, {"atoms": "Sn4–O5", "group": "OH", "length_ang": 2.13, "bond_order": 0.54, "charge": -0.85, "hydrogen_bonds_accepted": 2, "angle_from_the_leaving_atom": 78}, {"atoms": "Sn4–F6", "group": "F", "length_ang": 2.092, "bond_order": 0.45, "charge": -0.65, "hydrogen_bonds_accepted": 1, "angle_from_the_leaving_atom": 62}, {"atoms": "Sn4–O10", "group": "OH₂", "length_ang": 2.302, "bond_order": 0.36, "charge": -0.73, "hydrogen_bonds_accepted": 0, "angle_from_the_leaving_atom": 145}]}, {"point": "the products' complex", "molecules": "SnH₄O₃ + SnH₄O₂F⁺ + 2 H₂O", "free_energy_at_25_C_kJ_per_mol": {"ωB97M-V": -143.1, "PBE0-D3(BJ)": -134.9, "r²SCAN-D4": -142.4, "LC-ωPBE-D3(BJ)": -141.0, "ωB97M-V in C-PCM": -155.6}, "energy_without_thermal_terms_by_ωB97M-V_kJ_per_mol": -214.2, "centre": "Sn4", "centre's_charge": 1.24, "centre's_neighbours": [{"atoms": "Sn4–O3", "group": "OH(Sn), which leaves", "length_ang": 4.05, "bond_order": 0, "charge": -0.89, "hydrogen_bonds_accepted": 1}, {"atoms": "Sn4–O5", "group": "OH₂", "length_ang": 2.243, "bond_order": 0.41, "charge": -0.74, "hydrogen_bonds_accepted": 0}, {"atoms": "Sn4–F6", "group": "F", "length_ang": 2.084, "bond_order": 0.46, "charge": -0.65, "hydrogen_bonds_accepted": 1}, {"atoms": "Sn4–O10", "group": "OH₂", "length_ang": 2.21, "bond_order": 0.44, "charge": -0.76, "hydrogen_bonds_accepted": 0}]}], "barrier": {"at_25_C_kJ_per_mol": {"ωB97M-V": 37.3, "PBE0-D3(BJ)": 40.7, "r²SCAN-D4": 37.7, "LC-ωPBE-D3(BJ)": 38.9, "ωB97M-V in C-PCM": 39.1}, "range_over_the_methods_kJ_per_mol": 3.4, "that_range_as_percent_of_ωB97M-V's_barrier": 9, "by_ωB97M-V_it_runs": "from intermediate 1 to held point 1", "its_parts_by_ωB97M-V_kJ_per_mol": {"energy_in_a_vacuum": 59.4, "the_continuum": -18.7, "zero_point_energy": -3.2, "thermal_enthalpy": -0.4, "minus_T_times_entropy": 0.2}, "the_same_rise_by_the_structures'_B3LYP-D4_kJ_per_mol": 45.0}, "rates": [{"celsius": 25, "barrier_by_ωB97M-V_kJ_per_mol": 37.3, "log10_of_the_rate_per_second_with_1_mol_per_L_of_etchant_with_its_parts_together": {"ωB97M-V": 6.3, "PBE0-D3(BJ)": 5.7, "r²SCAN-D4": 6.2, "LC-ωPBE-D3(BJ)": 6.0, "ωB97M-V in C-PCM": 5.9}}, {"celsius": 80, "barrier_by_ωB97M-V_kJ_per_mol": 37.5, "log10_of_the_rate_per_second_with_1_mol_per_L_of_etchant_with_its_parts_together": {"ωB97M-V": 7.3, "PBE0-D3(BJ)": 6.8, "r²SCAN-D4": 7.3, "LC-ωPBE-D3(BJ)": 7.1, "ωB97M-V in C-PCM": 7.0}}], "net_reaction": {"about": "That bond's reaction with the neutral reagent, between separate molecules in the continuum with no explicit water, each at 1 mol/L but for water, which is pure. Against eight measured equilibria, ωB97M-V's net reactions are 28 kJ/mol (109%) too favourable for the four in which HF replaces a borate's OH, and 6 (47%) off on average for the rest. Against the NBS tables (Wagman et al., J. Phys. Chem. Ref. Data 11, Suppl. 2, 1982), ωB97M-V in SMD hydrates a lone HF 14 kJ/mol (43%) too weakly, and a water 4 kJ/mol (16%) too strongly, which by itself makes the side with HF too high.", "smiles": "F + [OH][Sn][O][Sn][OH] >> [OH][Sn][F] + [OH][Sn][OH]", "free_energy_at_25_C_kJ_per_mol": {"ωB97M-V": -56.8, "PBE0-D3(BJ)": -52.0, "r²SCAN-D4": -55.1, "LC-ωPBE-D3(BJ)": -56.0, "CCSD(T)": -45.9, "ωB97M-V in C-PCM": -39.9}, "energy_without_thermal_terms_by_ωB97M-V_kJ_per_mol": -45.4}, "starts_in_the_search": 10364, "doubts": ["Some of these results are doubtful; see the notes after them."], "series": ["M(OH)–OMOH, in which what changes is the element M", "Sn(OH)–OSnOH with each etchant"], "structures_ang": {"the separate cluster": ["O 0.228 0.685 1.716", "Sn 0.809 2.214 0.467", "O 0.469 1.234 -1.282", "Sn 0.005 -0.604 -1.969", "O -0.589 -1.250 -0.079", "H -0.844 -2.186 -0.047", "H -0.078 -0.093 1.194"], "the reactants' complex": ["O 1.947 -0.351 -1.410", "Sn 2.299 1.549 -0.559", "O 0.219 1.922 -1.091", "Sn -1.489 0.778 -1.814", "O -0.508 -0.980 -0.753", "F -0.641 -0.392 1.759", "O 1.638 0.675 1.465", "O -0.927 -2.318 3.569", "O -2.231 1.246 0.526", "O 0.287 0.122 -3.438", "H -3.162 1.012 0.670", "H -0.584 -0.883 0.240", "H -0.828 -1.619 2.879", "H 0.477 -0.923 -0.945", "H 1.785 1.272 2.217", "H 0.719 0.265 1.594", "H -1.095 -3.133 3.074", "H 2.725 -0.932 -1.408", "H -1.703 0.660 1.137", "H -0.030 2.841 -0.891", "H 0.046 -0.663 -3.955", "H 1.057 -0.147 -2.865"], "saddle 1": ["O 2.389 0.876 -0.993", "Sn 0.888 2.225 -0.320", "O 0.371 0.610 1.022", "Sn 0.775 -1.491 1.072", "O 1.270 -1.491 -1.156", "F -1.237 -1.154 -1.111", "O -3.140 -0.981 0.667", "O 2.925 -0.624 1.117", "O -2.037 1.037 2.102", "O -0.747 1.261 -1.624", "H 3.044 1.288 -1.579", "H 1.722 -0.616 -1.349", "H 0.331 -1.411 -1.479", "H -3.965 -0.757 0.210", "H -2.457 -1.074 -0.050", "H -0.500 0.799 1.480", "H 2.976 0.006 0.336", "H 3.635 -1.279 1.000", "H -2.100 0.823 3.045", "H -2.525 0.310 1.633", "H -0.965 0.282 -1.439", "H -0.650 1.361 -2.585"], "intermediate 1": ["O -0.336 1.135 -1.615", "Sn -2.386 0.228 -1.381", "O -1.483 -1.583 -2.117", "Sn 0.465 -2.603 -1.846", "O 0.408 -1.948 0.184", "F 1.318 -0.732 -2.297", "O -1.324 1.461 2.267", "O -1.731 -0.555 0.587", "O 2.204 -0.127 1.038", "O 0.756 2.081 0.624", "H 0.460 -2.701 0.795", "H 0.347 0.464 -1.902", "H -1.987 -1.969 -2.853", "H -0.531 1.812 1.793", "H -1.011 1.223 3.153", "H 2.998 -0.203 0.487", "H -0.875 -1.105 0.507", "H -1.587 0.154 1.284", "H 1.579 -0.823 0.695", "H 0.039 1.573 -0.795", "H 1.288 2.891 0.605", "H 1.390 1.325 0.786"], "held point 1": ["O -1.164 0.141 -2.554", "Sn -2.534 -1.562 -1.905", "O -0.838 -2.743 -1.962", "Sn 2.048 -1.098 -0.452", "O 0.840 0.571 -0.991", "F 0.510 -1.738 0.813", "O -0.999 1.405 0.746", "O -1.908 -1.074 0.215", "O 0.805 1.157 2.789", "O 2.759 0.215 1.301", "H -1.617 0.996 -2.645", "H 1.377 1.272 -1.396", "H -0.956 -3.509 -2.545", "H -1.399 2.251 0.497", "H -0.287 1.219 0.069", "H 1.010 2.010 3.201", "H -1.815 -0.103 0.408", "H -1.003 -1.432 0.446", "H 0.083 1.345 2.139", "H -0.350 0.306 -1.955", "H 3.407 -0.216 1.883", "H 2.031 0.586 1.899"], "the products' complex": ["O -0.383 1.154 -1.871", "Sn 0.970 2.241 -0.332", "O 2.292 0.623 -0.553", "Sn -0.144 -2.612 -0.513", "O -1.259 -0.931 0.467", "F 0.150 -1.396 -2.181", "O 0.121 1.102 1.260", "O 1.395 -0.756 2.746", "O -2.954 0.562 -1.084", "O 1.707 -1.699 0.277", "H -1.338 1.104 -1.620", "H -0.697 -0.136 0.787", "H -3.523 1.184 -0.603", "H -0.460 1.654 1.808", "H -1.969 -0.524 -0.090", "H 2.925 0.722 -1.281", "H 2.210 -0.417 3.146", "H 0.971 0.027 2.302", "H -0.120 0.206 -2.014", "H -3.518 0.177 -1.774", "H 1.959 -0.783 -0.135", "H 1.665 -1.502 1.258"]}, "notes_on_the_results": {"doubts": ["The highest point of the climb is held point 1, and no saddle, so the barrier is only a rough one."]}, "run_times": ["search by a learned potential (OrbMol-v2) plus a model of solvation, 6 runs (15 to 22 atoms): 225 to 1,519 s each on 16 vCPUs (AMD EPYC, Intel Xeon).", "convergence of saddles, with the descents to their ends, by B3LYP-D4 in C-PCM water, in PySCF, 3 runs (22 atoms): 641 to 739 s each on 8 vCPUs (AMD EPYC, Intel Xeon).", "relaxation of the lowest candidates by B3LYP-D4 in C-PCM water, in PySCF, 5 runs (22 atoms): 184 to 793 s each on 8 vCPUs (AMD EPYC).", "vibrations by B3LYP-D4 in C-PCM water, in PySCF, 5 runs (22 atoms): 593 to 697 s each on 16 vCPUs (AMD EPYC, Intel Xeon).", "def2-TZVPD single points in PySCF, in four functionals in SMD water, and in ωB97M-V also in C-PCM and a vacuum, 15 runs (2 to 22 atoms): 11 to 1,113 s each on 4 vCPUs (AMD EPYC, Intel Xeon).", "relaxed scan of a bond by B3LYP-D4 in C-PCM water, in PySCF (22 atoms): 485 s on 8 vCPUs (AMD EPYC).", "search by a learned potential (OrbMol-v2) plus a model of solvation, 4 runs (2 to 7 atoms): 11 to 157 s each on 4 vCPUs (AMD EPYC).", "relaxation of the lowest candidates by B3LYP-D4 in C-PCM water, in PySCF, 9 runs (2 to 15 atoms): 12 to 165 s each on 4 vCPUs (AMD EPYC, Intel Xeon).", "vibrations by B3LYP-D4 in C-PCM water, in PySCF, 5 runs (2 to 15 atoms): 7 to 311 s each on 4 vCPUs (AMD EPYC, Intel Xeon)."]}